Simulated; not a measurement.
{"formula": "CeCr2Al20", "space_group": "Fd-3m", "property": "surface energy and work function", "of": {"face": "(1 1 0)", "termination": "half a plane of CrAl, with 2 Al at 0.18 Å beneath it as cut"}, "method": {"name": "r²SCAN on a slab", "program": "dft", "known_error": "In our r²SCAN tests on four faces of Fe and Ni, work functions were 0.25 to 1.0 eV too low, and Fe's mean surface energy matched measurement; other magnets' are untested."}, "notes": ["The slab was started in the crystal's magnetic order, and no other was tried at the face.", "Its f electrons can settle in other orbitals than the crystal's, which isn't checked directly. In our tests that moved a metal's surface energy by about 0.1 J/m², and made an oxide's far too high.", "The surface stress is rough: in our test on one face of a metal, it went from 0.8 to 1.9 N/m with the mesh and the thickness.", "The moments are sizes, for each element's outermost atoms, however deep those lie. Each is within a sphere whose radius is about 0.4 of its atom's shortest bond, so a change in that bond at the face changes the value by that alone.", "The cut leaves half of one plane on each side, and a face that ends in a whole plane can have very different values.", "The slab is bare and stoichiometric. A learned potential (PET-OMat) chose its cut and starting positions, from which r²SCAN relaxed it. A reconstruction may have been missed, and no other thickness was tried.", "The remaining notes are on the crystal's structure and ground state.", "r²SCAN leaves the 4f electron of trivalent Ce at the Fermi level, which can make an insulator a metal. A partly filled 4f shell has several states in r²SCAN, and a calculation can end in one that is up to 0.1 eV per atom above the lowest.", "r²SCAN can give a metal moments that are too large, or that the real one lacks, and can choose the wrong order."], "caution": "Some of these results are doubtful; see the notes after them.", "structure": {"origin_choice": 2, "cell": {"a": 14.375}, "sites": [["Ce", "8a", 0.125, 0.125, 0.125], ["Cr", "16d", 0.5, 0.5, 0.5], ["Al", "16c", 0, 0, 0], ["Al", "48f", 0.4894, 0.125, 0.125], ["Al", "96g", 0.0584, 0.0584, 0.3263]], "relaxed_in": "r²SCAN", "starting_structure": "a measured one from the Crystallography Open Database", "slab": {"atoms": 92, "thickness_A": 10.2, "surface_cell": {"a": 10.16, "b": 14.38, "gamma": 90.0}}}, "values": {"surface_energy_J_per_m2": 1.23, "work_function_eV": 4.26, "tensile_surface_stress_averaged_over_directions_N_per_m": 2.0, "outer_atoms_move_out_from_slab_middle_A": {"Al": -0.3, "Cr": 0.0}, "moment_within_spheres_of_topmost_atoms_μB": {"Cr": 3.39}, "their_moment_within_spheres_in_the_crystal_μB": {"Cr": 1.78}}, "ground_state": {"method": "r²SCAN", "program": "dft", "energy_above_hull_meV_per_atom": 0, "magnetic_order": "ferromagnetic"}, "notes_on_the_results": {"notes": ["Those differ slightly, which adds to the error of any difference between the runs, and can by itself fail a check.", "The cut breaks 38.3 Al–Al (2.71 to 3.08 Å), 8.2 Cr–Al (2.55 to 2.76 Å) and 6.8 Ce–Al (3.11 to 3.19 Å) bonds per nm², for the two new faces together.", "Another cut of this face gives 1.24 J/m², as the mean of its two sides."]}, "run_times": {"this_property": ["The learned potential PET-OMat, first guess at the structure, which DFT may not use (46 atoms): 9 s on 4 vCPUs (Intel Xeon).", "The learned potential PET-OMat, screening and relaxations of candidate slabs, 4 runs: from 56 s (at most 96 atoms, 1 face) to 4.2 min (at most 200 atoms, 4 faces) on 16 vCPUs, summing to 7.9 min.", "r²SCAN relaxation in a fixed cell, 4 runs (92 atoms, spin-polarised, cell with vacuum): from 3.0 min (16 k-points, 5 steps) to 6.8 min (12 k-points, 6 steps) on 16 vCPUs, summing to 17 min.", "r²SCAN single point, 7 runs (spin-polarised): from 1.9 min (46 atoms, 288 k-points) to 9.6 min (46 atoms, 312 k-points) on 16 vCPUs, summing to 38 min.", "r²SCAN relaxation in a fixed cell, 2 runs (92 atoms, 16 k-points, spin-polarised, cell with vacuum, 5 steps): 22 to 82 min each on 16 vCPUs (Intel Xeon).", "r²SCAN single point, with its SCF unconverged (92 atoms, 36 k-points, spin-polarised, cell with vacuum): 64 min on 16 vCPUs (Intel Xeon).", "r²SCAN single point (92 atoms, 36 k-points, spin-polarised, cell with vacuum): 55 min on 32 vCPUs (Intel Xeon).", "r²SCAN single point (92 atoms, 36 k-points, spin-polarised, cell with vacuum): 83 min on 16 vCPUs (AMD EPYC).", "Together these used 113 vCPU-hours.", "These runs were for 6 cuts of its faces together."]}}